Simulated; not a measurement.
{"formula": "Rb3Sc3PaTe8", "space_group": "R-3m", "property": "electric field gradients and quadrupole couplings", "method": {"name": "r²SCAN+rVV10", "program": "dft", "known_error": "In our tests on 74 crystals, none a known magnet or with a U, 83 quadrupole couplings lay typically 10% from the measured ones, but small ones can be far off, and in four salts with nearly degenerate d orbitals Fe's Mössbauer splittings were mostly 1.6 to 3 times too large."}, "notes": ["The gradients are for atoms at rest. Vzz is the tensor's principal value of largest size. A coupling is the size of eQVzz/h, for the isotope's tabulated quadrupole moment Q (Stone, IAEA, INDC(NDS)-0833, 2021). A site's number counts its element's sites in the structure's order.", "Spin–orbit coupling is left out, which can move the gradients at and beside Pa and Te. In our tests it moved some heavy elements' by next to nothing, and Bi's in Bi₂Se₃ by over half.", "The gradients are those of the magnetic state, whose order, uneven filling of the orbitals or slight distortion can give a site a gradient or an asymmetry that the structure's symmetry forbids. Where it makes a site's atoms differ, the largest is given. An NQR line leaves out the hyperfine field of that order, which would split it.", "The remaining notes are on the crystal's structure and ground state.", "Few compounds of Pa have been made, so a missing competing phase is likelier than usual.", "A partly filled 5f shell has several states in r²SCAN, and a calculation can end in one that is up to 0.1 eV per atom above the lowest, with another gap and another ranking of the magnetic orders.", "The ground state's two gaps alone don't show whether spin–orbit coupling has inverted the bands.", "With spin–orbit coupling a gap in r²SCAN+rVV10 is usually too narrow, unless the bands are inverted, so it needn't be nearer the real one than the gap without.", "r²SCAN+rVV10 can choose the wrong magnetic order, or give one to a crystal that really has none."], "caution": "The crystal's structure or ground state is in some doubt; see the notes after the results.", "values": {"sites": {"Rb": {"Vzz_1e21_V_per_m2": -3.82, "asymmetry": 0.6, "isotope": "87Rb", "quadrupole_coupling_size_MHz": 12.3, "highest_NQR_line_MHz": 6.53}, "Sc": {"Vzz_1e21_V_per_m2": -0.31, "asymmetry": 0.63, "Vzz_axis": "at 45° to its shortest bond (to Te)", "isotope": "45Sc", "quadrupole_coupling_size_MHz": 1.67, "highest_NQR_line_MHz": 0.343}, "Pa": {"Vzz_1e21_V_per_m2": null}, "Te1": {"Vzz_1e21_V_per_m2": -1.35, "asymmetry": 0.0}, "Te2": {"Vzz_1e21_V_per_m2": -6.57, "asymmetry": 0.25}}}, "structure": {"cell": {"a": 8.587, "c": 25.493}, "sites": [["Rb", "9d", 0.5, 0, 0.5], ["Sc", "9e", 0.5, 0, 0], ["Pa", "3a", 0, 0, 0], ["Te", "6c", 0, 0, 0.2699], ["Te", "18h", 0.159, 0.841, 0.6007]], "relaxed_in": "r²SCAN+rVV10", "starting_structure": "a calculated one from the Alexandria database"}, "ground_state": {"method": "r²SCAN+rVV10", "program": "dft", "energy_above_hull_meV_per_atom": 2, "magnetic_order": "ferromagnetic", "kind_of_order_is_decided_in_this_method": false}, "notes_on_the_results": {"notes": ["In 10²¹ V/m², Vzz comes out as +3.12 (asymmetry 0.00) at Pa. That isn't given as a value, since the f shell may be partly filled, and this calculation can't be relied on for which of its orbitals are filled.", "The remaining notes are on the crystal's structure and ground state.", "The ground state's moments on protactinium are the spins alone, without the orbital moments that spin–orbit coupling brings. The real moments on protactinium, and their order, may be quite different, or they may vanish.", "The magnetic order is undecided, since the lowest states are too close to rank with confidence.", "In r²SCAN+rVV10, a gap as narrow as this crystal's is often half the real one, or less."]}, "run_times": {"this_property": ["r²SCAN+rVV10 single point with electric field gradients (15 atoms, 98 k-points, spin-polarised): 33 s on 16 vCPUs (Intel Xeon)."]}}